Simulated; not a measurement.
{"material": "amorphous SiO₂/largely crystalline HfO₂ with an oxide layer of 75% Ti and 25% Nb", "family": "dipole layers between amorphous silica and largely crystalline hafnia", "design": {"dopant": "Ti", "codopant": "Nb", "share": 25}, "added_cations_1e14_per_cm2": {"Nb": 1.81, "Ti": 5.44}, "method": "Learned potentials made this structure. NEP89 quenched the two films, and PET-MAD relaxed them, and then, with every mass set to 25 u, melted the middle of the stack at 5000 K, held it at 3200 K for 4.5 ps, cooled it to 1400 K in 9 ps and then to 100 K, and relaxed it. r²SCAN at 500 eV (PAW, Γ point, dipole correction) then relaxed it for up to 12 steps, towards 0.12 eV/Å. Atoms tagged 0 stayed where the potentials put them, and those tagged 2 moved as one body. The undoped stacks' and crystalline oxides' values were calculated beforehand in the DFT code, with the same PAW files. A threshold shift is the vacuum step of a blank, which is the same stack with a layer of HfO₂, less this stack's.", "check_against_measurements": "This method missed its check: for six elements, differences between mean shifts were 0.32 V off, where 0.25 was allowed and predicting no change gives 0.44. That supports a large change's direction, and not its size. The other quantities are unchecked. No measured shift was compared for Nb. Measured with Ti alone, in other stacks: about +0.25 V for 1 nm of its oxide (Maeng et al., Applied Physics Letters 96, 082905, 2010).", "limits": "There is no silicon channel, gate metal or fixed charge, and the layer was put at the interface by hand. The potentials have no explicit long-range electrostatics. PET-MAD's energies favour large dipoles more than r²SCAN's do, so it probably exaggerates differences between layers. The slab's free faces can set its gap. The melt's height is fixed by an assumed volume for each oxide, which the added thickness mostly repeats.", "note": "This is one small glass. Its step scatters from glass to glass by 0.6 to 1.2 V, depending on the layer, so only the mean of many is a prediction. A state's shares are as the DFT code divides it among the atoms, and another division would give other shares.", "zero_of_the_shifts": "The blank only adds HfO₂ to HfO₂, which should shift nothing, yet its vacuum step lies 0.26 ± 0.05 V from that of the stack with no layer, for an unknown cause. So the zero of these shifts is unsure by about that much, and those from the blank were mostly more negative than the measured ones. This layer's mean shift is negative from the blank and positive from the stack with no layer, so the calculation doesn't show which way it moves a threshold.", "threshold_shift_of_all_cells_V": {"mean": -0.107, "standard_error": 0.066, "cells": 125, "mean_from_the_stack_with_no_layer": 0.155}, "r2SCAN": {"vacuum_step_hafnia_less_silica_eV": -2.61, "slab_gap_eV": 1.907, "highest_filled_state_shares": {"Si": 0.05, "O": 0.95, "Hf": 0.0, "Ti": 0.0, "Nb": 0.0}, "lowest_empty_state_shares": {"Si": 0.0, "O": 0.2, "Hf": 0.02, "Ti": 0.74, "Nb": 0.04}, "threshold_shift_V": 1.369, "largest_force_left_eV_per_angstrom": 0.113, "dopants": {"Nb": {"effective_coordination_number": 4.32, "oxygen_bond_angstrom": 1.885, "share_of_its_oxygens_on_Si": 0.44, "share_of_its_oxygens_on_Hf": 0.44}, "Ti": {"effective_coordination_number": 4.13, "oxygen_bond_angstrom": 1.864, "share_of_its_oxygens_on_Si": 0.24, "share_of_its_oxygens_on_Hf": 0.57}}, "Si_O_Si_bridges": 42, "oxygens_on_one_Si": 13, "O_O_bonds": 0}, "structure_from_the_learned_potentials": {"cell_angstrom": [10.5, 10.5, 29.0], "elements": "Si Si O O O O Si Si O Si Si Si O O Si O O O O O Si Si Si O Si Si O O Si Si O Si O O O O O Si Si O O O O O O O O O O O Si O Si O O O Si O O O Si O O O O O O O O Si Si O O O O O Hf Hf Hf O O O Hf O O O O O Hf O Hf O Hf O O O O Hf O O Hf O Hf Hf Hf O O Hf Hf O Hf O O O O O Hf O O O O O Hf Hf Hf O Hf O Hf O O O O O O Hf O O O O O Hf O Hf Ti O O O O O O Ti Nb O O Nb O O O O O O Ti O O Ti Ti Ti O", "tags": "1110111010001000001010101001111100010000111001100100101001011110011001011121111112121222212121211222122211121122221211122121211222111122222211211111111111111111111111111", "positions_angstrom": [[0.653, 1.744, 10.438], [8.398, 1.021, 9.319], [1.766, 5.668, 9.489], [2.651, 1.291, 7.176], [2.213, 7.044, 12.829], [6.558, 8.601, 12.923], [5.05, 4.702, 11.583], [8.625, 1.405, 6.066], [7.452, 7.991, 15.449], [2.862, 2.906, 7.106], [1.826, 6.92, 8.459], [10.411, 3.842, 6.017], [0.151, 9.049, 12.14], [6.499, 3.457, 7.34], [7.624, 4.631, 7.384], [4.256, 3.054, 6.185], [7.015, 5.874, 6.56], [8.949, 10.359, 5.644], [8.771, 5.762, 11.328], [7.37, 8.236, 5.518], [9.67, 10.36, 11.854], [3.783, 0.12, 7.213], [2.468, 4.253, 9.863], [3.461, 9.398, 6.182], [6.903, 10.186, 13.172], [7.291, 8.768, 8.724], [8.755, 1.414, 7.71], [7.015, 3.745, 15.18], [6.636, 2.029, 11.627], [7.591, 5.996, 10.172], [6.12, 0.54, 12.04], [8.544, 5.028, 18.034], [2.096, 7.242, 5.313], [6.136, 8.044, 7.834], [7.091, 1.838, 5.58], [0.223, 1.148, 11.961], [9.135, 4.276, 6.929], [0.604, 6.722, 5.8], [6.324, 7.329, 6.371], [3.176, 3.6, 8.565], [2.038, 3.626, 17.849], [2.19, 6.587, 15.432], [7.385, 2.022, 10.225], [7.843, 4.937, 8.948], [9.776, 2.42, 5.435], [8.532, 10.318, 13.012], [1.69, 8.355, 9.265], [1.421, 3.504, 6.6], [3.222, 7.095, 7.636], [7.354, 5.883, 13.486], [3.409, 7.758, 6.158], [8.639, 8.682, 7.765], [8.147, 3.107, 14.217], [4.869, 7.239, 5.649], [2.918, 9.484, 11.306], [10.0, 7.893, 5.535], [8.78, 8.806, 6.117], [9.805, 2.03, 9.68], [7.026, 10.352, 8.972], [9.885, 6.616, 13.763], [8.866, 5.671, 12.928], [5.477, 3.147, 11.678], [1.523, 3.124, 10.56], [5.224, 0.85, 6.989], [3.758, 9.966, 8.674], [7.567, 2.383, 12.934], [6.159, 5.595, 10.84], [0.204, 5.249, 5.18], [0.657, 6.54, 7.418], [2.499, 9.72, 9.704], [5.748, 2.313, 6.468], [9.039, 10.305, 10.386], [5.604, 6.263, 16.023], [3.686, 2.681, 19.898], [7.916, 2.425, 23.815], [9.136, 6.278, 17.041], [8.433, 8.436, 17.213], [5.264, 4.174, 19.582], [5.8, 7.802, 19.598], [4.709, 5.411, 13.028], [8.892, 1.246, 19.052], [2.666, 5.929, 23.808], [2.631, 7.511, 19.449], [10.358, 2.428, 23.758], [6.93, 4.761, 17.909], [7.918, 5.923, 23.81], [2.66, 9.428, 23.812], [10.312, 7.68, 21.801], [9.063, 7.676, 23.387], [6.397, 0.072, 14.666], [6.476, 9.424, 22.287], [1.145, 2.197, 20.119], [9.064, 0.674, 23.39], [2.124, 0.401, 18.228], [7.589, 4.171, 21.998], [1.797, 4.359, 13.518], [4.674, 3.814, 17.653], [3.81, 0.676, 23.388], [5.062, 0.675, 21.803], [7.591, 0.672, 22.002], [0.15, 6.591, 15.568], [5.062, 7.674, 21.801], [3.81, 7.677, 23.385], [3.812, 4.177, 23.389], [0.246, 0.444, 19.321], [6.951, 9.721, 17.559], [3.887, 9.496, 16.378], [1.226, 5.929, 22.282], [6.916, 0.792, 19.208], [6.111, 5.921, 20.23], [6.476, 5.923, 22.286], [7.59, 7.676, 22.0], [5.062, 4.175, 21.804], [10.313, 0.676, 21.802], [9.754, 8.956, 18.86], [10.359, 5.928, 23.755], [3.805, 7.509, 16.34], [1.835, 9.56, 14.503], [4.969, 0.664, 18.545], [2.34, 7.68, 21.993], [2.341, 0.679, 21.996], [4.436, 7.175, 18.256], [6.475, 2.422, 22.288], [1.476, 9.812, 16.527], [1.224, 9.429, 22.282], [3.957, 9.019, 19.91], [3.426, 0.485, 19.776], [10.354, 9.429, 23.757], [1.227, 2.428, 22.284], [2.665, 2.428, 23.813], [1.566, 0.545, 9.768], [1.445, 9.493, 20.219], [0.941, 6.467, 19.971], [6.421, 2.55, 20.107], [5.101, 9.424, 23.755], [9.063, 4.173, 23.385], [5.107, 2.424, 23.761], [5.109, 5.928, 23.761], [7.911, 9.425, 23.82], [2.341, 4.178, 21.998], [3.31, 5.369, 19.737], [9.559, 7.252, 19.927], [10.313, 4.174, 21.799], [5.486, 0.29, 16.417], [2.252, 3.766, 19.573], [4.288, 1.793, 16.044], [0.34, 4.607, 15.758], [6.642, 9.55, 20.232], [8.996, 5.409, 19.523], [3.619, 4.714, 10.874], [9.253, 2.291, 15.132], [3.136, 3.103, 16.384], [6.288, 7.267, 14.214], [10.388, 0.567, 17.165], [3.841, 4.457, 15.356], [1.89, 8.817, 12.761], [10.33, 8.537, 16.185], [4.416, 7.655, 14.398], [7.155, 1.665, 17.194], [2.053, 8.087, 17.602], [7.568, 7.599, 9.878], [7.661, 7.5, 18.815], [3.038, 5.565, 13.874], [9.258, 4.153, 13.504], [9.242, 3.613, 17.614], [0.543, 3.368, 14.577], [5.787, 4.512, 16.341], [8.944, 1.922, 17.131], [1.7, 2.291, 15.413]]}, "structure_after_r2SCAN": {"cell_angstrom": [10.5, 10.5, 29.0], "elements": "Si Si O O O O Si Si O Si Si Si O O Si O O O O O Si Si Si O Si Si O O Si Si O Si O O O O O Si Si O O O O O O O O O O O Si O Si O O O Si O O O Si O O O O O O O O Si Si O O O O O Hf Hf Hf O O O Hf O O O O O Hf O Hf O Hf O O O O Hf O O Hf O Hf Hf Hf O O Hf Hf O Hf O O O O O Hf O O O O O Hf Hf Hf O Hf O Hf O O O O O O Hf O O O O O Hf O Hf Ti O O O O O O Ti Nb O O Nb O O O O O O Ti O O Ti Ti Ti O", "tags": "1110111010001000001010101001111100010000111001100100101001011110011001011121111112121222212121211222122211121122221211122121211222111122222211211111111111111111111111111", "positions_angstrom": [[0.649, 1.746, 10.436], [8.406, 1.01, 9.284], [1.801, 5.68, 9.506], [2.651, 1.291, 7.176], [2.237, 6.893, 12.592], [6.549, 8.48, 12.726], [5.11, 4.653, 11.524], [8.625, 1.405, 6.066], [7.388, 7.837, 15.244], [2.862, 2.906, 7.106], [1.826, 6.92, 8.459], [10.411, 3.842, 6.017], [0.216, 9.015, 12.022], [6.499, 3.457, 7.34], [7.624, 4.631, 7.384], [4.256, 3.054, 6.185], [7.015, 5.874, 6.56], [8.949, 10.359, 5.644], [8.842, 5.747, 11.224], [7.37, 8.236, 5.518], [9.709, 10.312, 11.783], [3.783, 0.12, 7.213], [2.47, 4.247, 9.865], [3.461, 9.398, 6.182], [6.92, 10.057, 12.996], [7.291, 8.768, 8.724], [8.755, 1.414, 7.71], [7.039, 3.626, 14.98], [6.636, 1.955, 11.518], [7.619, 6.005, 10.137], [6.136, 0.45, 11.891], [8.549, 4.869, 17.835], [2.096, 7.242, 5.313], [6.136, 8.044, 7.834], [7.091, 1.838, 5.58], [0.205, 1.139, 11.957], [9.135, 4.276, 6.929], [0.604, 6.722, 5.8], [6.324, 7.329, 6.371], [3.176, 3.6, 8.565], [2.055, 3.396, 17.591], [2.242, 6.403, 15.2], [7.37, 2.03, 10.12], [7.843, 4.937, 8.948], [9.776, 2.42, 5.435], [8.55, 10.18, 12.908], [1.665, 8.364, 9.247], [1.421, 3.504, 6.6], [3.222, 7.095, 7.636], [7.426, 5.77, 13.355], [3.409, 7.758, 6.158], [8.639, 8.682, 7.765], [8.193, 2.994, 14.05], [4.869, 7.239, 5.649], [2.994, 9.428, 11.243], [10.0, 7.893, 5.535], [8.78, 8.806, 6.117], [9.803, 2.03, 9.681], [7.026, 10.352, 8.972], [9.978, 6.495, 13.642], [8.933, 5.581, 12.811], [5.5, 3.094, 11.632], [1.508, 3.131, 10.554], [5.224, 0.85, 6.989], [3.758, 9.966, 8.674], [7.629, 2.247, 12.78], [6.181, 5.575, 10.778], [0.204, 5.249, 5.18], [0.657, 6.54, 7.418], [2.495, 9.718, 9.676], [5.748, 2.313, 6.468], [9.079, 10.288, 10.316], [5.566, 6.136, 15.794], [3.744, 2.489, 19.654], [7.964, 2.214, 23.553], [9.2, 6.106, 16.874], [8.429, 8.281, 16.939], [5.318, 3.975, 19.323], [5.806, 7.596, 19.353], [4.855, 5.398, 12.971], [8.941, 1.085, 18.851], [2.714, 5.719, 23.547], [2.625, 7.363, 19.202], [10.406, 2.217, 23.496], [6.941, 4.603, 17.658], [7.966, 5.713, 23.548], [2.708, 9.218, 23.551], [10.36, 7.47, 21.539], [9.111, 7.466, 23.126], [6.415, -0.067, 14.482], [6.524, 9.214, 22.026], [1.218, 1.98, 19.883], [9.112, 0.463, 23.128], [2.155, 0.199, 18.01], [7.637, 3.961, 21.736], [1.822, 4.23, 13.301], [4.672, 3.692, 17.423], [3.858, 0.465, 23.126], [5.11, 0.464, 21.541], [7.639, 0.462, 21.74], [0.227, 6.414, 15.436], [5.111, 7.463, 21.539], [3.858, 7.467, 23.123], [3.86, 3.966, 23.128], [0.27, 0.252, 19.094], [7.042, 9.635, 17.329], [3.977, 9.349, 16.226], [1.275, 5.719, 22.02], [6.986, 0.591, 18.986], [6.139, 5.719, 19.98], [6.524, 5.713, 22.025], [7.638, 7.465, 21.738], [5.11, 3.964, 21.543], [10.362, 0.465, 21.54], [9.744, 8.804, 18.636], [10.407, 5.718, 23.493], [3.819, 7.384, 16.116], [1.929, 9.404, 14.35], [5.025, 0.511, 18.328], [2.388, 7.469, 21.732], [2.389, 0.468, 21.735], [4.421, 6.99, 18.039], [6.523, 2.211, 22.026], [1.453, 9.67, 16.308], [1.272, 9.219, 22.021], [3.983, 8.849, 19.682], [3.482, 0.314, 19.535], [10.402, 9.219, 23.496], [1.275, 2.217, 22.023], [2.713, 2.218, 23.552], [1.578, 0.545, 9.798], [1.455, 9.25, 19.965], [0.937, 6.304, 19.671], [6.474, 2.365, 19.862], [5.149, 9.214, 23.494], [9.111, 3.962, 23.124], [5.155, 2.214, 23.5], [5.157, 5.718, 23.499], [7.96, 9.214, 23.559], [2.389, 3.967, 21.736], [3.298, 5.167, 19.503], [9.567, 7.086, 19.673], [10.361, 3.963, 21.538], [5.516, 0.164, 16.217], [2.308, 3.562, 19.309], [4.372, 1.685, 15.797], [0.412, 4.421, 15.562], [6.683, 9.338, 19.98], [8.945, 5.253, 19.344], [3.616, 4.664, 10.93], [9.28, 2.162, 14.958], [3.151, 2.937, 16.11], [6.234, 7.114, 13.97], [10.412, 0.42, 16.95], [3.86, 4.287, 15.107], [1.944, 8.686, 12.614], [10.334, 8.384, 15.963], [4.375, 7.588, 14.173], [7.2, 1.56, 17.001], [2.051, 7.914, 17.341], [7.576, 7.606, 9.878], [7.637, 7.335, 18.52], [3.048, 5.47, 13.627], [9.298, 4.043, 13.342], [9.286, 3.475, 17.437], [0.597, 3.218, 14.332], [5.76, 4.376, 16.095], [8.979, 1.79, 16.923], [1.741, 2.102, 15.135]]}, "run_times": ["melt and quench of 2 cells with the learned potential PET-MAD, 64 runs (169 atoms): 2,472 to 5,498 s each on 4 vCPUs (AMD EPYC, Intel Xeon).", "r²SCAN relaxation, 127 runs (169 atoms): 113 to 826 s each on 16 vCPUs (AMD EPYC, Intel Xeon).", "HSE06 single point, 4 runs (169 atoms): 507 to 950 s each on 16 vCPUs (AMD EPYC, Intel Xeon)."]}